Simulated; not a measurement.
{"formula": "AgTeBr4", "space_group": "Cccm", "property": "Bader charges", "method": {"name": "r²SCAN+rVV10, with Bader's analysis of the density", "program": "our DFT code", "known_error": "In our tests on over 100 crystals, our DFT code's and VASP's mean charges of an element differed by 0.01 e in the median, and by about 0.3 e at most, in perchlorates, where our DFT code's match a calculation with all the electrons."}, "notes": ["A Bader charge is not an oxidation state: in a salt it's usually smaller, and in an alloy it also counts how the atoms share the space.", "Our own script averages the atoms' charges, and gives any maximum of the density on a bond between two like atoms of a non-metal or metalloid to those atoms.", "Electrons between the atoms, as in an electride, count as an atom's unless the density has a maximum there.", "The values leave out spin–orbit coupling."], "caution": "The crystal's structure or ground state is in some doubt; see the notes after the results.", "values": {"mean_charges_e": {"Ag": 0.52, "Te": 1.03, "Br": -0.39}, "mean_basin_volumes_Å3": {"Ag": 19.8, "Te": 23.1, "Br": 34.8}}, "structure": {"cell": {"a": 8.012, "b": 11.297, "c": 8.102}, "sites": [["Ag", "4a", 0, 0, 0.25], ["Te", "4e", 0.25, 0.25, 0], ["Br", "8h", 0, 0.2547, 0.25], ["Br", "8l", 0.2505, 0.0102, 0]], "relaxed_in": "r²SCAN+rVV10", "starting_structure": "a calculated one from the Alexandria database"}, "ground_state": {"method": "r²SCAN+rVV10", "program": "our DFT code", "energy_above_hull_meV_per_atom": 45, "magnetic_order": "none"}, "notes_on_the_results": {"notes": ["The remaining notes are on the crystal's structure and ground state.", "In our runs, under 1% of the halogen-rich crystals that began from a measured structure were metals without moments. So the real crystal may distort, split its valences or take moments, and have a gap, though HSE06 seldom opened one in such a metal's own structure."]}, "run_times": {"this_property": ["Our DFT code, r²SCAN+rVV10 single point with Bader charges (12 atoms, 216 k-points): 15 s on 16 vCPUs (Intel Xeon)."]}}